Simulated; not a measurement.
{"reaction": "Sc(iPr)Cl2 → ScCl2 + iPr", "what": "Loss of iPr from dichloro(isopropyl)scandium as a radical, in the gas", "ligands": {"iPr": "isopropyl"}, "about": "Each species is calculated as one uncharged molecule in vacuum, in its lowest form found, whatever its form in a real solid, liquid or vapour. Molecules are chosen to fill series, and some have never been made.", "series": ["Loss of iPr from M(iPr)Cl2 as a radical, in the gas", "Loss of X from ScCl2X as a radical, in the gas", "Loss of iPr from Sc(iPr)Z2 as a radical, in the gas"], "method": {"program": "The DFT code, in Gaussian basis sets, with all electrons and scalar relativity (X2C).", "structures": "Shapes, conformers and spins were searched with the learned potential OrbMol-v2. The lowest few of each spin were then relaxed in PBE0-D3(BJ), which also gave the harmonic vibrations. That used x2c-TZVPPall on C and H, and the energies' basis on other atoms.", "energies": "Single points on those structures, each with a search for lower electronic states, in x2c-TZVPPall (quadruple zeta from K on) with added diffuse functions, and with no counterpoise correction. Open shells are unrestricted, and so is a singlet where that lowers it. Each species has the spin that is lowest in ωB97M-V, which is the main method. ωB97M(2) is a double hybrid. Its second-order term can fail badly for a partly filled d shell, above all in the first row.", "CCSD(T)": "On restricted Hartree–Fock orbitals, in x2c-TZVPPall, plus MP2's change on going to x2c-QZVPPall with added diffuse functions. Hf to Hg instead have cc-pwCVTZ-PP and cc-pwCVQZ-PP, with core potentials. The valence is correlated, with any shells just under it, and the rest is frozen. It isn't extrapolated to a complete basis.", "thermal_terms": "An ideal gas at 1 bar, of rigid rotors with PBE0-D3(BJ)'s unscaled harmonic vibrations. The entropy of modes under about 100 cm⁻¹ is damped by Grimme's formula. Only one conformer counts, so entropies and free energies of floppy molecules are rough. All the methods share these terms, and the spin–orbit shift.", "charges_and_bond_orders": "Intrinsic charges and spin populations come from the DFT code's own form of intrinsic atomic orbitals, and bond orders are Wiberg–Mayer indices in similar orbitals.", "spin_orbit_coupling": "Only degenerate radicals' first-order lowering is counted, from their PBE0 orbitals, or for a free atom from the DFT code's built-in PBE atom."}, "check_against_measurements": "This reaction counts as unchecked, as the check had too few cases like it. On 30 measured transition metals' bond enthalpies (nearly all to F, Cl or methyl, and none of them to Zr or Hf), ωB97M-V is off by a mean of 18 kJ/mol (4.8%), and passes the marks that were set beforehand.", "check_of_the_search": "Of 139 random reactions that were searched again, with 2.5 times the effort and other random starts, 0 of 263 species and 2 of 32 saddles came out over 4 kJ/mol lower. The largest fall in a barrier was 41 kJ/mol (13%). The reaction enthalpies moved by a mean of 0.1 kJ/mol (0.04%). That leaves out 1 whose repeat hadn't ended.", "products_less_reactants": {"enthalpy_at_298_K_kJ_per_mol": {"ωB97M-V": 254.7, "PBE0-D3(BJ)": 250.9, "r²SCAN-D4": 245.7, "ωB97M(2)": 262.2, "CCSD(T)": 274.0}, "agreement": "The 5 values agree on its sign. They span 28 kJ/mol, or 11% of ωB97M-V's.", "its_parts_kJ_per_mol": {"ωB97M-V electronic energy": 262.0, "spin–orbit shift": 0.0, "PBE0-D3(BJ) zero-point energy": -8.9, "heating to 298 K": 1.5}, "PBE0-D3(BJ)_entropy_at_298_K_J_per_mol_K": 171, "ωB97M-V_Gibbs_energy_at_1_bar_kJ_per_mol": {"298 K": 204, "500 K": 168, "700 K": 132}, "D3(BJ)_dispersion's_part_of_PBE0's_value_kJ_per_mol": 14.0}, "the_broken_bond_in_PBE0-D3(BJ)": {"ligand": "iPr", "distances_Å": {"Sc–C": 2.122}, "bond_order": 0.78, "relaxed_force_constant_N_per_m": 190, "ligand's_intrinsic_charge_e": -0.3, "ligand's_Bader_charge_e": -0.47, "electronic_energy_to_part_the_unrelaxed_fragments_kJ_per_mol": 290, "their_relaxation_afterwards_kJ_per_mol": {"the rest": -2, "the ligand": -31}}, "ceilings_on_the_rate": {"method": "A rough ceiling, as no path was searched: the equilibrium constant, times the rate at which the two products would rejoin if every collision of hard spheres 5 Å across did so, and at most kT/h. A barrier to rejoining, a change of spin or the need to line up makes the real rate lower, perhaps by powers of ten. It's the forward rate alone, in the high-pressure limit, so a small molecule at a reactor's pressure can be far slower, and a surface far faster. The rates aren't checked against measurements, and an error of 10 kJ/mol changes one 8-fold at 300 °C. The methods share their entropies, whose error can be tenfold too, and isn't in the spread.", "200 °C": {"log10_of_the_rate_per_s": {"ωB97M-V": -9.2, "PBE0-D3(BJ)": -8.8, "r²SCAN-D4": -8.2, "ωB97M(2)": -10.0, "CCSD(T)": -11.3}, "spread_across_methods_in_powers_of_ten": 3.1, "in_ωB97M-V": {"set_by": "the products' parting", "ΔH_kJ_per_mol": 253, "log10_of_the_prefactor_of_exp(−ΔH/RT)_per_s": 18.7}}, "300 °C": {"log10_of_the_rate_per_s": {"ωB97M-V": -4.3, "PBE0-D3(BJ)": -4.0, "r²SCAN-D4": -3.5, "ωB97M(2)": -5.0, "CCSD(T)": -6.0}, "spread_across_methods_in_powers_of_ten": 2.6, "in_ωB97M-V": {"set_by": "the products' parting", "ΔH_kJ_per_mol": 252, "log10_of_the_prefactor_of_exp(−ΔH/RT)_per_s": 18.6}}, "400 °C": {"log10_of_the_rate_per_s": {"ωB97M-V": -0.8, "PBE0-D3(BJ)": -0.6, "r²SCAN-D4": -0.2, "ωB97M(2)": -1.4, "CCSD(T)": -2.3}, "spread_across_methods_in_powers_of_ten": 2.2, "in_ωB97M-V": {"set_by": "the products' parting", "ΔH_kJ_per_mol": 250, "log10_of_the_prefactor_of_exp(−ΔH/RT)_per_s": 18.6}}}, "species": [{"species": "Sc(iPr)Cl2", "name": "dichloro(isopropyl)scandium", "formula": "C3H7Cl2Sc", "spin": "singlet", "starts_relaxed": {"by the learned potential": 24, "by DFT, until clearly higher": 2}, "in_PBE0-D3(BJ)": {"bonds_to_the_centre": [{"ligand": "iPr", "count": 1, "distances_Å": {"Sc–C": 2.122}, "bond_order": 0.78, "relaxed_force_constant_N_per_m": 190, "ligand's_intrinsic_charge_e": -0.3}, {"ligand": "Cl", "count": 2, "distances_Å": {"Sc–Cl": 2.305}, "bond_order": 0.86, "relaxed_force_constant_N_per_m": 193, "ligand's_intrinsic_charge_e": -0.49}], "angles_degrees": {"C–Sc–Cl": [115, 116], "Cl–Sc–Cl": [128]}, "centre's_charge_e": {"intrinsic": 1.29, "Bader": 1.91}, "dipole_moment_D": 3.3, "highest_filled_level_eV": -6.83, "orbital_gap_eV": 4.73, "zero_point_energy_kJ_per_mol": 245.1, "entropy_at_298_K_J_per_mol_K": 416, "strongest_harmonic_infrared_bands_[cm⁻¹,km/mol]": [[372, 58], [463, 172], [525, 86], [2716, 64], [3003, 60]], "atoms_Å": "Sc 0.000 0.000 0.000; C -0.812 -1.642 1.644; C -1.634 -1.289 0.412; C -1.830 -2.453 -0.541; H 0.303 -1.589 1.476; H -1.015 -0.994 2.499; H -0.918 -2.682 1.965; H -2.576 -0.825 0.707; H -0.879 -2.851 -0.906; H -2.406 -2.153 -1.418; H -2.364 -3.289 -0.070; Cl -0.163 2.098 0.941; Cl 1.523 -0.753 -1.566"}}, {"species": "ScCl2", "name": "scandium dichloride", "formula": "Cl2Sc", "spin": "doublet", "⟨S²⟩_in_ωB97M-V": 0.751, "starts_relaxed": {"by the learned potential": 8, "by DFT, until clearly higher": 3}, "in_PBE0-D3(BJ)": {"bonds_to_the_centre": [{"ligand": "Cl", "count": 2, "distances_Å": {"Sc–Cl": 2.284}, "bond_order": 0.89, "relaxed_force_constant_N_per_m": 189, "ligand's_intrinsic_charge_e": -0.49}], "angles_degrees": {"Cl–Sc–Cl": [135]}, "centre's_charge_e": {"intrinsic": 0.98, "Bader": 1.46}, "centre's_intrinsic_spin_population": 1.03, "dipole_moment_D": 3.52, "highest_filled_level_eV": -5.46, "orbital_gap_eV": 2.85, "zero_point_energy_kJ_per_mol": 5.2, "entropy_at_298_K_J_per_mol_K": 300, "strongest_harmonic_infrared_bands_[cm⁻¹,km/mol]": [[350, 75], [462, 177]], "atoms_Å": "Sc 0.000 0.000 0.000; Cl 2.242 -0.283 -0.335; Cl -1.872 -0.150 -1.300"}}, {"species": "iPr", "name": "isopropyl radical", "formula": "C3H7", "smiles": "C[CH]C", "spin": "doublet", "⟨S²⟩_in_ωB97M-V": 0.754}], "run_times": ["search over shapes, conformers and spins, with the learned potential OrbMol-v2, 3 runs (3 to 13 atoms): 12 to 45 s each on 4 vCPUs (AMD EPYC, Intel Xeon).", "PBE0-D3(BJ) relaxations and vibrations, in the DFT code (13 atoms): 168 s on 8 vCPUs (AMD EPYC).", "single points in four functionals, with PBE0's charges and bond orders, in the DFT code (13 atoms): 157 s on 8 vCPUs (AMD EPYC).", "PBE0-D3(BJ) relaxations and vibrations, in the DFT code, 2 runs (3 to 10 atoms): 15 to 293 s each on 4 vCPUs (AMD EPYC).", "single points in four functionals, with PBE0's charges and bond orders, in the DFT code, 2 runs (3 to 10 atoms): 28 to 111 s each on 4 vCPUs (AMD EPYC).", "CCSD(T) in a triple-zeta basis, and MP2 in a quadruple-zeta one, in the DFT code (13 atoms): 118 s on 16 vCPUs (AMD EPYC).", "CCSD(T) in a triple-zeta basis, and MP2 in a quadruple-zeta one, in the DFT code (3 atoms): 61 s on 4 vCPUs (AMD EPYC).", "CCSD(T) in a triple-zeta basis, and MP2 in a quadruple-zeta one, in the DFT code (10 atoms): 24 s on 8 vCPUs (AMD EPYC).", "PBE0-D3(BJ) single points of the two unrelaxed fragments, in the DFT code (3 atoms): 14 s on 4 vCPUs (AMD EPYC)."]}